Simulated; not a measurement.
{"formula": "NaBrO3", "space_group": "P2_13", "property": "effective masses", "method": {"name": "r²SCAN without spin–orbit coupling or phonons, as the bare bands' conductivity masses, averaged over each edge's carriers at 300 K", "program": "The DFT code and BoltzTraP2 26.3.1"}, "notes": ["The distance to the next band is the least at one k-point, among the states within 0.1 eV of the edge.", "Coordinates of k are in the reciprocal axes of the conventional cell.", "The remaining notes are on the crystal's structure and ground state.", "The gap in r²SCAN is typically 20 to 30% too narrow, by our tests."], "caution": "Some of these results are doubtful; see the notes after them.", "values": {"electron_mass_mₑ": 4.8, "electron_density_of_states_mass_mₑ": 14, "effective_density_of_conduction_states_at_300_K_per_cm3": 1.3e+21, "conduction_bottom_at": "near k = (0.4, 0, 0)", "distance_to_the_next_conduction_band_eV": 0.0, "hole_mass_mₑ": 8.1, "hole_density_of_states_mass_mₑ": 24, "effective_density_of_valence_states_at_300_K_per_cm3": 2.9e+21, "valence_top_at": "near k = (0.4, 0, 0)", "distance_to_the_next_valence_band_eV": 0.0}, "structure": {"cell": {"a": 6.671}, "sites": [["Na", "4a", 0.0774, 0.0774, 0.0774], ["Br", "4a", 0.4039, 0.4039, 0.4039], ["O", "12b", 0.0058, 0.2147, 0.4017]], "relaxed_in": "r²SCAN", "starting_structure": "a measured one from the Crystallography Open Database"}, "ground_state": {"method": "r²SCAN", "program": "dft", "energy_above_hull_meV_per_atom": 127, "magnetic_order": "none"}, "notes_on_the_results": {"on_the_method": {"known_error": "We have no test on bands as narrow as its electrons' and holes', whose masses depend strongly on the functional, and whose real carriers often hop as small polarons."}}, "run_times": {"this_property": ["r²SCAN single point with band energies, 3 runs (20 atoms, 32 k-points): from 8 s (bands at 4 k-points) to 16 s (bands at 22 k-points) on 4 vCPUs (AMD EPYC), summing to 32 s.", "r²SCAN single point with band energies, 4 runs (20 atoms, 32 k-points): from 19 s (bands at 123 k-points) to 34 s (bands at 320 k-points) on 16 vCPUs, summing to 1.8 min.", "BoltzTraP2, band interpolation and Boltzmann transport (20 atoms, 12 bands, 378 irreducible k-points): 16 s on 4 vCPUs (AMD EPYC).", "Together these used 31 vCPU-minutes."]}}